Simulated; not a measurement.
{"series": "Core levels of the products of the adsorption of AlMe2Cl on the bare nonpolar faces of hexagonal semiconductors", "what_changes": "the compound", "about": "These values are gathered from the members' own records, and the series may have further members that aren't given here. A pair of members is compared in the methods that have both. The methods disagree on it if two put it in opposite orders, each by more than any stated margin, and it's otherwise too close to tell if one is within that margin. Signs are counted likewise. A percentage is null where the mean size is within the margin. Agreement between methods doesn't show that they're right.", "quantities": [{"quantity": "Al 2p3/2 binding energy from the clean face's vacuum level, in eV", "methods_and_checks": ["Plane-wave PAW DFT in VASP 6.6.1, as the difference of total energies with and without a core hole, corrected on a surface for the hole's periodic images. Each functional takes the same structure, which r²SCAN+rVV10 in our DFT code relaxed, mostly from a learned potential's proposal. Each element's binding energies are tied to one measured line, so the functionals' agreement on their size shows little, and it's their changes between members that test them. The runs have a frozen core, and on our test molecules r²SCAN's 2p shifts of Al, Si, P and S were on average 6 to 7% larger than all-electron PySCF's, by up to 0.6 eV, and some metals' were off by as large a share or more. A small shift whose initial- and final-state parts nearly cancel can be off by a larger one. A member with unlike atoms of an element gives the sort that its note names. Unless the quantity names an element, that atom can be of another element from one member to the next, as the one that binds comes first. Outside metals each face has its own zero, its vacuum level, so a change of binding energy between faces includes that of their potentials, and spectra wouldn't show it as it stands. Members can differ in their site and coverage, and their own records have the known errors."], "members": [{"member": "bare AlN(10-10)", "note": "2p3/2 of Al in CH3AlCl, bonded to C and Cl, and to 2 N and Al of the surface; its sort is unchecked against measurements", "r²SCAN": 78.87, "HSE06": 78.8, "PBEsol": 78.75}, {"member": "bare GaN(10-10)", "note": "2p3/2 of Al in CH3AlCl, bonded to C and Cl, and to 2 N and Ga of the surface; its sort is unchecked against measurements", "r²SCAN": 78.9, "HSE06": 78.8, "PBEsol": 78.79}], "agreement": {"margin": 0.1, "all methods": {"on_each_member's_sign": {"agree": 2, "disagree": 0}, "on_each_pair's_order": {"agree": 0, "disagree": 0, "too_close_to_tell": 1}}, "HSE06 against r²SCAN": {"on_each_member's_sign": {"agree": 2, "disagree": 0}, "on_each_pair's_order": {"agree": 0, "disagree": 0, "too_close_to_tell": 1}, "mean_difference": -0.085, "mean_absolute_difference_as_percent_of_the_mean_size": 0.1, "mean_absolute_difference_in_changes_between_members_as_percent_of_their_mean_size": null}, "PBEsol against r²SCAN": {"on_each_member's_sign": {"agree": 2, "disagree": 0}, "on_each_pair's_order": {"agree": 0, "disagree": 0, "too_close_to_tell": 1}, "mean_difference": -0.115, "mean_absolute_difference_as_percent_of_the_mean_size": 0.1, "mean_absolute_difference_in_changes_between_members_as_percent_of_their_mean_size": null}}}, {"quantity": "shift from free AlMe2Cl's Al bonded to 2 C and Cl, in eV", "methods_and_checks": ["Plane-wave PAW DFT in VASP 6.6.1, as the difference of total energies with and without a core hole, corrected on a surface for the hole's periodic images. Each functional takes the same structure, which r²SCAN+rVV10 in our DFT code relaxed, mostly from a learned potential's proposal. Each element's binding energies are tied to one measured line, so the functionals' agreement on their size shows little, and it's their changes between members that test them. The runs have a frozen core, and on our test molecules r²SCAN's 2p shifts of Al, Si, P and S were on average 6 to 7% larger than all-electron PySCF's, by up to 0.6 eV, and some metals' were off by as large a share or more. A small shift whose initial- and final-state parts nearly cancel can be off by a larger one. A member with unlike atoms of an element gives the sort that its note names. Unless the quantity names an element, that atom can be of another element from one member to the next, as the one that binds comes first. Outside metals each face has its own zero, its vacuum level, so a change of binding energy between faces includes that of their potentials, and spectra wouldn't show it as it stands. Members can differ in their site and coverage, and their own records have the known errors."], "members": [{"member": "bare AlN(10-10)", "note": "2p3/2 of Al in CH3AlCl, bonded to C and Cl, and to 2 N and Al of the surface; counted from free AlMe2Cl's Al bonded to 2 C and Cl; its sort is unchecked against measurements", "r²SCAN": -1.59, "HSE06": -1.64, "PBEsol": -1.61}, {"member": "bare GaN(10-10)", "note": "2p3/2 of Al in CH3AlCl, bonded to C and Cl, and to 2 N and Ga of the surface; counted from free AlMe2Cl's Al bonded to 2 C and Cl; its sort is unchecked against measurements", "r²SCAN": -1.55, "HSE06": -1.63, "PBEsol": -1.58}], "agreement": {"margin": 0.1, "all methods": {"on_each_member's_sign": {"agree": 2, "disagree": 0}, "on_each_pair's_order": {"agree": 0, "disagree": 0, "too_close_to_tell": 1}}, "HSE06 against r²SCAN": {"on_each_member's_sign": {"agree": 2, "disagree": 0}, "on_each_pair's_order": {"agree": 0, "disagree": 0, "too_close_to_tell": 1}, "mean_difference": -0.065, "mean_absolute_difference_as_percent_of_the_mean_size": 4.1, "mean_absolute_difference_in_changes_between_members_as_percent_of_their_mean_size": null}, "PBEsol against r²SCAN": {"on_each_member's_sign": {"agree": 2, "disagree": 0}, "on_each_pair's_order": {"agree": 0, "disagree": 0, "too_close_to_tell": 1}, "mean_difference": -0.025, "mean_absolute_difference_as_percent_of_the_mean_size": 1.6, "mean_absolute_difference_in_changes_between_members_as_percent_of_their_mean_size": null}}}, {"quantity": "Cl 2p3/2 binding energy from the clean face's vacuum level, in eV", "methods_and_checks": ["Plane-wave PAW DFT in VASP 6.6.1, as the difference of total energies with and without a core hole, corrected on a surface for the hole's periodic images. Each functional takes the same structure, which r²SCAN+rVV10 in our DFT code relaxed, mostly from a learned potential's proposal. Each element's binding energies are tied to one measured line, so the functionals' agreement on their size shows little, and it's their changes between members that test them. The runs have a frozen core, and on our test molecules r²SCAN's 2p shifts of Al, Si, P and S were on average 6 to 7% larger than all-electron PySCF's, by up to 0.6 eV, and some metals' were off by as large a share or more. A small shift whose initial- and final-state parts nearly cancel can be off by a larger one. A member with unlike atoms of an element gives the sort that its note names. Unless the quantity names an element, that atom can be of another element from one member to the next, as the one that binds comes first. Outside metals each face has its own zero, its vacuum level, so a change of binding energy between faces includes that of their potentials, and spectra wouldn't show it as it stands. Members can differ in their site and coverage, and their own records have the known errors."], "members": [{"member": "bare AlN(10-10)", "note": "2p3/2 of Cl in CH3AlCl, bonded to Al, and to Al of the surface; its sort is unchecked against measurements", "r²SCAN": 204.74, "HSE06": 204.67, "PBEsol": 204.72}, {"member": "bare GaN(10-10)", "note": "2p3/2 of Cl in CH3AlCl, bonded to Al, and to Ga of the surface; its sort is unchecked against measurements", "r²SCAN": 204.48, "HSE06": 204.42, "PBEsol": 204.47}], "agreement": {"margin": 0.1, "all methods": {"on_each_member's_sign": {"agree": 2, "disagree": 0}, "on_each_pair's_order": {"agree": 1, "disagree": 0}}, "HSE06 against r²SCAN": {"on_each_member's_sign": {"agree": 2, "disagree": 0}, "on_each_pair's_order": {"agree": 1, "disagree": 0}, "mean_difference": -0.065, "mean_absolute_difference_as_percent_of_the_mean_size": 0.0, "mean_absolute_difference_in_changes_between_members_as_percent_of_their_mean_size": 3.8}, "PBEsol against r²SCAN": {"on_each_member's_sign": {"agree": 2, "disagree": 0}, "on_each_pair's_order": {"agree": 1, "disagree": 0}, "mean_difference": -0.015, "mean_absolute_difference_as_percent_of_the_mean_size": 0.0, "mean_absolute_difference_in_changes_between_members_as_percent_of_their_mean_size": 3.8}}}, {"quantity": "shift from free AlMe2Cl's Cl bonded to Al, in eV", "methods_and_checks": ["Plane-wave PAW DFT in VASP 6.6.1, as the difference of total energies with and without a core hole, corrected on a surface for the hole's periodic images. Each functional takes the same structure, which r²SCAN+rVV10 in our DFT code relaxed, mostly from a learned potential's proposal. Each element's binding energies are tied to one measured line, so the functionals' agreement on their size shows little, and it's their changes between members that test them. The runs have a frozen core, and on our test molecules r²SCAN's 2p shifts of Al, Si, P and S were on average 6 to 7% larger than all-electron PySCF's, by up to 0.6 eV, and some metals' were off by as large a share or more. A small shift whose initial- and final-state parts nearly cancel can be off by a larger one. A member with unlike atoms of an element gives the sort that its note names. Unless the quantity names an element, that atom can be of another element from one member to the next, as the one that binds comes first. Outside metals each face has its own zero, its vacuum level, so a change of binding energy between faces includes that of their potentials, and spectra wouldn't show it as it stands. Members can differ in their site and coverage, and their own records have the known errors."], "members": [{"member": "bare AlN(10-10)", "note": "2p3/2 of Cl in CH3AlCl, bonded to Al, and to Al of the surface; counted from free AlMe2Cl's Cl bonded to Al; its sort is unchecked against measurements", "r²SCAN": -0.62, "HSE06": -0.65, "PBEsol": -0.64}, {"member": "bare GaN(10-10)", "note": "2p3/2 of Cl in CH3AlCl, bonded to Al, and to Ga of the surface; counted from free AlMe2Cl's Cl bonded to Al; its sort is unchecked against measurements", "r²SCAN": -0.88, "HSE06": -0.9, "PBEsol": -0.9}], "agreement": {"margin": 0.1, "all methods": {"on_each_member's_sign": {"agree": 2, "disagree": 0}, "on_each_pair's_order": {"agree": 1, "disagree": 0}}, "HSE06 against r²SCAN": {"on_each_member's_sign": {"agree": 2, "disagree": 0}, "on_each_pair's_order": {"agree": 1, "disagree": 0}, "mean_difference": -0.025, "mean_absolute_difference_as_percent_of_the_mean_size": 3.3, "mean_absolute_difference_in_changes_between_members_as_percent_of_their_mean_size": 3.8}, "PBEsol against r²SCAN": {"on_each_member's_sign": {"agree": 2, "disagree": 0}, "on_each_pair's_order": {"agree": 1, "disagree": 0}, "mean_difference": -0.02, "mean_absolute_difference_as_percent_of_the_mean_size": 2.7, "mean_absolute_difference_in_changes_between_members_as_percent_of_their_mean_size": 0.0}}}, {"quantity": "C 1s binding energy from the clean face's vacuum level, in eV", "methods_and_checks": ["Plane-wave PAW DFT in VASP 6.6.1, as the difference of total energies with and without a core hole, corrected on a surface for the hole's periodic images. Each functional takes the same structure, which r²SCAN+rVV10 in our DFT code relaxed, mostly from a learned potential's proposal. Each element's binding energies are tied to one measured line, so the functionals' agreement on their size shows little, and it's their changes between members that test them. The runs have a frozen core, and on our test molecules r²SCAN's 2p shifts of Al, Si, P and S were on average 6 to 7% larger than all-electron PySCF's, by up to 0.6 eV, and some metals' were off by as large a share or more. A small shift whose initial- and final-state parts nearly cancel can be off by a larger one. A member with unlike atoms of an element gives the sort that its note names. Unless the quantity names an element, that atom can be of another element from one member to the next, as the one that binds comes first. Outside metals each face has its own zero, its vacuum level, so a change of binding energy between faces includes that of their potentials, and spectra wouldn't show it as it stands. Members can differ in their site and coverage, and their own records have the known errors."], "members": [{"member": "bare AlN(10-10)", "note": "1s of C in CH3, bonded to 3 H, and to Al of the surface; its sort is unchecked against measurements", "r²SCAN": 287.48, "HSE06": 287.48, "PBEsol": 287.63}, {"member": "bare GaN(10-10)", "note": "1s of C in CH3, bonded to 3 H, and to Ga of the surface; its sort is unchecked against measurements", "r²SCAN": 288.08, "HSE06": 288.02, "PBEsol": 288.21}], "agreement": {"margin": 0.1, "all methods": {"on_each_member's_sign": {"agree": 2, "disagree": 0}, "on_each_pair's_order": {"agree": 1, "disagree": 0}}, "HSE06 against r²SCAN": {"on_each_member's_sign": {"agree": 2, "disagree": 0}, "on_each_pair's_order": {"agree": 1, "disagree": 0}, "mean_difference": -0.03, "mean_absolute_difference_as_percent_of_the_mean_size": 0.0, "mean_absolute_difference_in_changes_between_members_as_percent_of_their_mean_size": 10.0}, "PBEsol against r²SCAN": {"on_each_member's_sign": {"agree": 2, "disagree": 0}, "on_each_pair's_order": {"agree": 1, "disagree": 0}, "mean_difference": 0.14, "mean_absolute_difference_as_percent_of_the_mean_size": 0.0, "mean_absolute_difference_in_changes_between_members_as_percent_of_their_mean_size": 3.3}}}, {"quantity": "shift from free AlMe2Cl's C bonded to 3 H and Al, in eV", "methods_and_checks": ["Plane-wave PAW DFT in VASP 6.6.1, as the difference of total energies with and without a core hole, corrected on a surface for the hole's periodic images. Each functional takes the same structure, which r²SCAN+rVV10 in our DFT code relaxed, mostly from a learned potential's proposal. Each element's binding energies are tied to one measured line, so the functionals' agreement on their size shows little, and it's their changes between members that test them. The runs have a frozen core, and on our test molecules r²SCAN's 2p shifts of Al, Si, P and S were on average 6 to 7% larger than all-electron PySCF's, by up to 0.6 eV, and some metals' were off by as large a share or more. A small shift whose initial- and final-state parts nearly cancel can be off by a larger one. A member with unlike atoms of an element gives the sort that its note names. Unless the quantity names an element, that atom can be of another element from one member to the next, as the one that binds comes first. Outside metals each face has its own zero, its vacuum level, so a change of binding energy between faces includes that of their potentials, and spectra wouldn't show it as it stands. Members can differ in their site and coverage, and their own records have the known errors."], "members": [{"member": "bare AlN(10-10)", "note": "1s of C in CH3, bonded to 3 H, and to Al of the surface; counted from free AlMe2Cl's C bonded to 3 H and Al; its sort is unchecked against measurements", "r²SCAN": -2.43, "HSE06": -2.47, "PBEsol": -2.37}, {"member": "bare GaN(10-10)", "note": "1s of C in CH3, bonded to 3 H, and to Ga of the surface; counted from free AlMe2Cl's C bonded to 3 H and Al; its sort is unchecked against measurements", "r²SCAN": -1.83, "HSE06": -1.92, "PBEsol": -1.79}], "agreement": {"margin": 0.1, "all methods": {"on_each_member's_sign": {"agree": 2, "disagree": 0}, "on_each_pair's_order": {"agree": 1, "disagree": 0}}, "HSE06 against r²SCAN": {"on_each_member's_sign": {"agree": 2, "disagree": 0}, "on_each_pair's_order": {"agree": 1, "disagree": 0}, "mean_difference": -0.065, "mean_absolute_difference_as_percent_of_the_mean_size": 3.1, "mean_absolute_difference_in_changes_between_members_as_percent_of_their_mean_size": 8.3}, "PBEsol against r²SCAN": {"on_each_member's_sign": {"agree": 2, "disagree": 0}, "on_each_pair's_order": {"agree": 1, "disagree": 0}, "mean_difference": 0.05, "mean_absolute_difference_as_percent_of_the_mean_size": 2.3, "mean_absolute_difference_in_changes_between_members_as_percent_of_their_mean_size": 3.3}}}, {"quantity": "shift from the substrate's own line, of a surface atom that the species has changed, in eV", "methods_and_checks": ["Plane-wave PAW DFT in VASP 6.6.1, as the difference of total energies with and without a core hole, corrected on a surface for the hole's periodic images. Each functional takes the same structure, which r²SCAN+rVV10 in our DFT code relaxed, mostly from a learned potential's proposal. Each element's binding energies are tied to one measured line, so the functionals' agreement on their size shows little, and it's their changes between members that test them. The runs have a frozen core, and on our test molecules r²SCAN's 2p shifts of Al, Si, P and S were on average 6 to 7% larger than all-electron PySCF's, by up to 0.6 eV, and some metals' were off by as large a share or more. A small shift whose initial- and final-state parts nearly cancel can be off by a larger one. A member with unlike atoms of an element gives the sort that its note names. Unless the quantity names an element, that atom can be of another element from one member to the next, as the one that binds comes first. Outside metals each face has its own zero, its vacuum level, so a change of binding energy between faces includes that of their potentials, and spectra wouldn't show it as it stands. Members can differ in their site and coverage, and their own records have the known errors."], "members": [{"member": "bare AlN(10-10)", "note": "2p3/2 of surface Al bonded to 3 N, and to C of the species; its sort is unchecked against measurements", "r²SCAN": 0.06, "HSE06": 0.08, "PBEsol": 0.06}, {"member": "bare GaN(10-10)", "note": "2p3/2 of surface Ga bonded to 3 N, and to C of the species; its sort is unchecked against measurements", "r²SCAN": 0.03, "HSE06": 0.03, "PBEsol": 0.02}], "agreement": {"margin": 0.1, "all methods": {"on_each_member's_sign": {"agree": 0, "disagree": 0, "too_close_to_tell": 2}, "on_each_pair's_order": {"agree": 0, "disagree": 0, "too_close_to_tell": 1}}, "HSE06 against r²SCAN": {"on_each_member's_sign": {"agree": 0, "disagree": 0, "too_close_to_tell": 2}, "on_each_pair's_order": {"agree": 0, "disagree": 0, "too_close_to_tell": 1}, "mean_difference": 0.01, "mean_absolute_difference_as_percent_of_the_mean_size": null, "mean_absolute_difference_in_changes_between_members_as_percent_of_their_mean_size": null}, "PBEsol against r²SCAN": {"on_each_member's_sign": {"agree": 0, "disagree": 0, "too_close_to_tell": 2}, "on_each_pair's_order": {"agree": 0, "disagree": 0, "too_close_to_tell": 1}, "mean_difference": -0.005, "mean_absolute_difference_as_percent_of_the_mean_size": null, "mean_absolute_difference_in_changes_between_members_as_percent_of_their_mean_size": null}}}]}